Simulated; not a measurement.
{"material": "amorphous HfO₂", "defect": "Cr in place of Hf", "method": "These results are calculated by density functional theory, in the hybrid HSE06 unless a key names another functional. The film is modelled by 6 periodic cells, with no surface, which were chosen from 12 for a low energy and a wide gap. First the learned potential PET-MAD-S 1.6 quenched them from the melt at about 70 K/ps, with springs to keep hot anions from pairing. r²SCAN then aged each by keeping whichever of over 100 local disturbances lowered it, and r²SCAN+rVV10 relaxed it to zero stress. Plain r²SCAN then relaxed its atoms once more. Each site is a random Hf atom of a cell. The film only relaxes about the defect, and isn't melted or annealed with it, so an impurity that was there during growth may be bonded otherwise. Our plane-wave PAW DFT code relaxed each charge at fixed volume and spin, first in r²SCAN (500 eV) from distorted starts and from the neighbouring charges' structures, and then in HSE06 (450 eV) from the best of those, at Γ. Spin–orbit coupling and zero-point motion are left out. Charged cells have Kumagai and Oba's correction, and vertical levels that of Gake et al., both in our own code, with the film's dielectric constants from perturbation theory in r²SCAN, at Γ in one to three of its cells.", "known_error": "In our tests, mostly on vacancies, H and main-group guests in oxides and nitrides, a site's thermodynamic level in HSE06 moved by 0.05 eV in VASP at the same structures (root mean square), by 0.2 in a cell four times as large, and by 0.2 with 60% more starts, which moved a mean of six sites by 0.1. Most hardly moved, and a few by 1 eV or more. Those starts moved HSE06's vertical levels by 0.4 eV, and formation energies in both HSE06 and r²SCAN by 0.2, apart from two sites in Si₃N₄. Where we compared them, HSE06's gaps of such cells lay from about 1.5 eV under measured ones (SiO₂ and AlN) to about 1 over (Nb₂O₅), so whether a level near an edge is in a real film's gap isn't settled.", "check_against_measurements": "In HSE06, eleven vertical levels in amorphous oxides were 0.9 eV from measured absorption, photoemission and detrapping energies (root mean square), which misses our bar of 0.6, though an absorption also has the attraction that these leave out. The error in a change was 1.2 eV, against 2.1 for predicting none. HSE06's thermodynamic levels in two silicate glasses failed against redox potentials in melts: under 80% of pairs were in order, and changes were worse than predicting none. A melt compensates each charge and these cells don't, and the errors follow the defect's charge, by about 1 eV for each unit.", "definitions": "A level is the Fermi level at which two relaxed charges are equal in energy, whatever barrier lies between them. A vertical level keeps the atoms of its first charge, and has no attraction between electron and hole. Each method's edges are its own highest filled and lowest empty levels of the same cell with nothing added. They can be tail states, and they and the film's own traps can lie on the miscoordinated atoms that a fast quench leaves. U is the level at which a charge gains an electron less that at which it loses one. It is given only at sites where every carrier is on or beside the defect, and the spin on the Cr changes in both steps with no bond between anions made or broken, so its mean needn't be the difference of the mean levels. A carrier counts as spread if under about half of it lies in a sphere of 15 atoms' volume. So small a cell can't hold a shallow, hydrogen-like state. A state with no unpaired electron is spin-restricted. Each method has its own state of each charge, which is the lowest that it found, except that one with a spread carrier has to be 0.7 eV lower to count, and one with a carrier trapped elsewhere 0.5 eV. Charges that weren't tried can be lower, as the film itself can trap further carriers. A bond is any contact within 0.45 Å of the covalent radii's sum that no third atom bridges at over 80°. Formation energies have the Fermi level at the method's own valence edge, and exchange atoms with bcc Cr and hcp Hf. They leave out what the glass itself gained, where undoing the defect shows a gain. If the Cr held all the change, its formal valence would be the charge plus 4. An atom's spin or share is that in its Voronoi cell.", "charges_tried": ["+2", "+1", "0", "−1", "−2"], "site": "3 of 6", "place_angstrom": [9.12, 10.87, 1.59], "bonds_of_the_Hf_that_was_there_in_r2scan": "O at 2.06, O at 2.08, O at 2.10, O at 2.15, O at 2.18, O at 2.26, O at 2.27 Å", "the_host_cells_atoms_by_number_of_bonds_in_r2scan": {"Hf": {"5": 1, "6": 13, "7": 21, "8": 1}, "O": {"2": 1, "3": 49, "4": 21, "5": 1}}, "structure_before_relaxing_made_from_the_r2scan_host": {"lattice_angstrom": [[10.938, -0.028, -0.03], [-0.025, 11.198, -0.152], [-0.032, -0.155, 10.97]], "positions_angstrom": {"Hf1": [6.68, 6.66, 3.52], "Hf2": [5.98, 1.16, 1.39], "Hf3": [10.53, 9.28, 6.73], "Hf4": [8.79, 0.35, 9.76], "Hf5": [5.12, 8.15, 1.07], "Hf6": [5.06, 5.29, 9.14], "Hf7": [2.03, 9.23, 1.51], "Hf8": [10.78, 1.2, 7.3], "Hf9": [0.88, 11.02, 4.26], "Hf10": [2.1, 4.07, 8.31], "Hf11": [7.64, 8.37, 9.2], "Hf12": [6.44, 10.15, 6.79], "Hf13": [2.28, 2.23, 1.56], "Hf14": [10.41, 8.07, 0.11], "Hf15": [1.04, 5.84, 5.53], "Hf16": [5.57, 2.1, 8.78], "Hf17": [10.15, 6.3, 8.27], "Hf18": [4.31, 5.18, 5.21], "Hf19": [4.87, 4.41, 1.29], "Hf20": [6.79, 6.37, 6.71], "Hf21": [10.22, 4.42, 2.96], "Hf22": [9.7, 7.99, 3.35], "Hf23": [2.2, 5.89, 10.92], "Hf24": [1.15, -0.02, 10.28], "Hf25": [4.48, 10.11, 9.85], "Hf26": [7.17, 3.62, 3.73], "Hf27": [3.73, 8.35, 4.34], "Hf28": [1.99, 2.65, 5.27], "Hf29": [8.8, 1.16, 4.87], "Hf30": [8.14, 5.59, 0.51], "Hf31": [3.17, 10.43, 6.83], "Hf32": [6.45, 10.24, 3.34], "Hf33": [5.0, 1.33, 5.14], "Hf34": [8.44, 3.49, 8.12], "Hf35": [10.64, 3.07, 10.77], "O36": [4.13, 3.11, 4.81], "O37": [10.12, 0.3, 3.44], "O38": [2.72, 10.81, 8.86], "O39": [5.93, 8.7, 10.24], "O40": [3.45, 8.84, 10.97], "O41": [2.77, 8.72, 6.07], "O42": [6.44, 3.84, 8.11], "O43": [6.55, 6.6, 8.76], "O44": [6.88, 2.2, 5.1], "O45": [9.47, 10.98, 6.2], "O46": [2.85, 4.48, 1.15], "O47": [9.28, 4.02, 1.08], "O48": [10.67, 6.25, 3.95], "O49": [9.57, 6.83, 1.56], "O50": [7.49, 10.39, 8.51], "O51": [5.23, 0.78, 10.31], "O52": [7.72, 0.53, 11.42], "O53": [2.3, 9.81, 3.5], "O54": [0.19, 7.32, 6.65], "O55": [2.79, 6.46, 4.64], "O56": [10.61, 10.83, 8.56], "O57": [3.47, 7.97, 2.3], "O58": [5.57, 10.28, 1.34], "O59": [8.95, 9.64, -0.3], "O60": [5.37, 0.91, 7.2], "O61": [8.14, 7.46, 4.57], "O62": [7.1, 8.33, 7.02], "O63": [10.7, 9.17, 4.68], "O64": [1.09, 4.36, 10.06], "O65": [9.1, 3.02, 3.86], "O66": [0.47, 6.8, 9.77], "O67": [8.19, 9.33, 2.62], "O68": [4.89, 10.07, 5.2], "O69": [5.29, 7.09, 5.11], "O70": [1.27, 7.32, 1.15], "O71": [0.41, 4.92, 7.39], "O72": [1.51, 1.97, 10.61], "O73": [8.54, 5.43, 7.22], "O74": [4.37, 6.29, 0.14], "O75": [7.69, 0.67, 2.88], "O76": [10.01, 2.09, 9.04], "O77": [4.01, 3.38, 8.98], "O78": [9.32, 4.5, 9.63], "O79": [0.77, 4.07, 4.46], "O80": [5.13, 5.16, 3.13], "O81": [9.46, 8.28, 8.15], "O82": [4.26, 2.41, 1.27], "O83": [7.54, 1.86, 9.11], "O84": [6.68, 6.8, 1.4], "O85": [0.9, 9.48, -0.3], "O86": [7.26, 10.9, 5.1], "O87": [6.61, 5.03, 5.09], "O88": [9.15, 2.34, 6.62], "O89": [2.61, 4.49, 6.27], "O90": [5.66, 8.41, 3.12], "O91": [1.95, 1.58, 3.46], "O92": [3.05, 0.81, 5.67], "O93": [2.23, 11.33, 0.97], "O94": [5.2, 0.71, 3.31], "O95": [0.23, 1.56, 5.35], "O96": [3.02, 5.78, 8.99], "O97": [1.09, 10.68, 6.47], "O98": [4.92, 5.58, 7.08], "O99": [10.31, 0.84, 0.31], "O100": [0.56, 3.38, 1.78], "O101": [10.72, 9.29, 1.93], "O102": [6.3, 4.62, -0.23], "O103": [8.11, 5.24, 2.87], "O104": [4.79, 9.66, 7.92], "O105": [6.48, 3.09, 1.97], "O106": [8.74, 6.89, 10.13], "O107": [1.59, 2.31, 7.4], "Cr108": [9.12, 10.87, 1.59]}}, "gap_in_hse06_ev": 5.76, "gap_in_r2scan_ev": 4.62, "levels": [{"charges": "+2/+1", "above_valence_edge_in_hse06_ev": 1.59, "below_conduction_edge_in_hse06_ev": 4.17, "above_valence_edge_in_r2scan_ev": 0.27}, {"charges": "+1/0", "above_valence_edge_in_hse06_ev": 1.3, "below_conduction_edge_in_hse06_ev": 4.46, "above_valence_edge_in_r2scan_ev": 0.93}, {"charges": "0/−1", "above_valence_edge_in_hse06_ev": 1.79, "below_conduction_edge_in_hse06_ev": 3.97, "above_valence_edge_in_r2scan_ev": 1.38}, {"charges": "−1/−2", "above_valence_edge_in_hse06_ev": 3.95, "below_conduction_edge_in_hse06_ev": 1.8, "above_valence_edge_in_r2scan_ev": 3.47}, {"charges": "+2/0", "above_valence_edge_in_hse06_ev": 1.44, "below_conduction_edge_in_hse06_ev": 4.32, "above_valence_edge_in_r2scan_ev": 0.6}], "vertical_levels": [{"from_charge": "+2", "to_charge": "+1", "above_valence_edge_in_hse06_ev": 2.91, "below_conduction_edge_in_hse06_ev": 2.85}, {"from_charge": "+1", "to_charge": "0", "above_valence_edge_in_hse06_ev": 2.98, "below_conduction_edge_in_hse06_ev": 2.78}, {"from_charge": "0", "to_charge": "+1", "above_valence_edge_in_hse06_ev": -0.09, "below_conduction_edge_in_hse06_ev": 5.85, "notes_on_hse06": ["Here it lies within the valence band."]}, {"from_charge": "0", "to_charge": "−1", "above_valence_edge_in_hse06_ev": 3.69, "below_conduction_edge_in_hse06_ev": 2.07}, {"from_charge": "−1", "to_charge": "0", "above_valence_edge_in_hse06_ev": 0.43, "below_conduction_edge_in_hse06_ev": 5.32}, {"from_charge": "−1", "to_charge": "−2", "above_valence_edge_in_hse06_ev": 5.88, "below_conduction_edge_in_hse06_ev": -0.13, "notes_on_hse06": ["Here it lies within the conduction band."]}, {"from_charge": "−2", "to_charge": "−1", "above_valence_edge_in_hse06_ev": 1.67, "below_conduction_edge_in_hse06_ev": 4.09}], "u_by_charge_in_hse06_ev": {"0": 0.49, "−1": 2.16}, "states_in_hse06": [{"charge": "+2", "unpaired_electrons": 2, "lowest_of_the_charges_tried_at_fermi_levels": "below 1.44 eV", "formation_energy_in_r2scan_ev": 4.53, "correction_included_in_hse06_ev": -0.02, "bonds_of_the_added_Cr": "O at 1.76, O at 1.83, O at 1.84, O at 1.90, O at 2.01, O at 2.43 Å", "new_bonds_between_anions": ["O52–O75 at 1.43 Å"], "atoms_with_most_spin": [{"atom": "Cr108", "spin": 1.97}], "other_minima": [{"uncorrected_energy_over_this_in_hse06_ev": 1.1, "unpaired_electrons": 0}], "unpaired_electrons_tried_in_either_method": [0, 2], "starts": {"HSE06": 2, "r²SCAN": 15}, "largest_force_ev_per_angstrom": 0.037, "relaxed_positions_of_atoms_that_moved_over_0.15_angstrom": {"Hf2": [5.67, 1.26, 1.26], "Hf12": [6.54, 10.18, 6.68], "Hf29": [8.83, 1.25, 5.02], "Hf32": [6.66, 10.26, 2.95], "O45": [9.34, 10.98, 6.32], "O52": [7.6, 0.9, 11.52], "O58": [5.54, 10.33, 1.13], "O60": [5.55, 0.97, 7.07], "O61": [8.18, 7.56, 4.44], "O67": [8.43, 9.44, 2.43], "O72": [1.32, 1.9, 10.68], "O75": [7.89, 0.62, 1.89], "O82": [4.1, 2.49, 1.2], "O86": [7.29, 10.88, 4.79], "O90": [5.76, 8.54, 3.07], "O94": [5.37, 0.69, 3.21], "O99": [10.23, 0.53, 0.51], "O101": [10.86, 9.37, 1.99], "Cr108": [9.55, 10.73, 1.74]}}, {"charge": "+1", "unpaired_electrons": 1, "carriers": "on or beside the defect", "formation_energy_in_r2scan_ev": 4.81, "correction_included_in_hse06_ev": -0.11, "bonds_of_the_added_Cr": "O at 1.63, O at 1.78, O at 1.80, O at 1.83, O at 1.91 Å", "atoms_with_most_spin": [{"atom": "Cr108", "spin": 1.1}, {"atom": "O67", "spin": -0.1, "from_the_added_atom_angstrom": 1.6, "bonds": "Cr at 1.63, Hf at 2.32, Hf at 2.76 Å"}], "other_minima": [{"uncorrected_energy_over_this_in_hse06_ev": 0.58, "unpaired_electrons": 3, "carriers": "some trapped elsewhere in the film"}], "unpaired_electrons_tried_in_either_method": [1, 3], "starts": {"HSE06": 2, "r²SCAN": 19}, "largest_force_ev_per_angstrom": 0.043, "relaxed_positions_of_atoms_that_moved_over_0.15_angstrom": {"Hf2": [5.85, 1.27, 1.38], "Hf3": [10.56, 9.25, 6.53], "Hf7": [2.1, 9.05, 1.52], "Hf9": [0.84, 11.07, 3.43], "Hf13": [2.22, 2.4, 1.57], "Hf22": [9.94, 7.95, 3.27], "Hf24": [1.17, -0.09, 10.43], "Hf25": [4.65, 10.13, 9.87], "Hf30": [8.12, 5.61, 0.32], "Hf31": [3.06, 10.45, 7.0], "O37": [9.9, 0.51, 3.16], "O38": [2.8, 10.85, 9.1], "O45": [9.38, 10.96, 6.44], "O48": [10.81, 6.24, 3.87], "O49": [9.41, 7.0, 1.5], "O56": [10.61, 10.99, 8.88], "O57": [3.58, 7.86, 2.33], "O59": [8.98, 9.6, -0.58], "O60": [5.55, 0.92, 7.15], "O61": [8.22, 7.81, 4.22], "O63": [10.7, 9.4, 4.55], "O67": [8.3, 9.82, 2.07], "O68": [5.07, 10.06, 5.02], "O72": [1.39, 1.91, 10.73], "O75": [7.56, 0.9, 2.83], "O79": [0.67, 3.98, 4.56], "O81": [9.46, 8.28, 7.97], "O84": [6.61, 6.58, 1.4], "O85": [1.01, 9.37, -0.3], "O86": [7.44, 10.81, 4.95], "O88": [9.3, 2.35, 6.59], "O90": [5.85, 8.44, 2.96], "O92": [3.15, 0.81, 5.86], "O93": [1.78, 11.31, 1.35], "O95": [0.3, 1.14, 5.27], "O97": [1.06, 10.55, 6.97], "O99": [10.04, 0.81, 0.54], "O101": [10.96, 9.28, 2.03], "O103": [8.22, 5.24, 3.13], "Cr108": [8.76, 11.32, 1.65]}}, {"charge": "0", "unpaired_electrons": 2, "carriers": "on or beside the defect", "lowest_of_the_charges_tried_at_fermi_levels": "above 1.44 eV and below 1.79 eV", "formation_energy_in_r2scan_ev": 5.74, "bonds_of_the_added_Cr": "O at 1.78, O at 1.81, O at 1.84, O at 1.87, O at 2.36, O at 2.48 Å", "atoms_with_most_spin": [{"atom": "Cr108", "spin": 1.99}], "other_minima": [{"uncorrected_energy_over_this_in_hse06_ev": 0.27, "unpaired_electrons": 2}], "unpaired_electrons_tried_in_either_method": [0, 2], "starts": {"HSE06": 2, "r²SCAN": 13}, "largest_force_ev_per_angstrom": 0.028, "relaxed_positions_of_atoms_that_moved_over_0.15_angstrom": {"Hf3": [10.53, 9.26, 6.54], "Hf7": [2.05, 9.07, 1.51], "Hf9": [0.85, 11.13, 3.43], "Hf13": [2.26, 2.4, 1.55], "Hf24": [1.05, -0.03, 10.42], "Hf31": [3.03, 10.44, 6.97], "O37": [9.91, 0.46, 3.11], "O38": [2.75, 10.86, 9.07], "O49": [9.44, 6.95, 1.5], "O56": [10.54, 10.95, 8.77], "O60": [5.55, 0.94, 7.2], "O61": [8.15, 7.65, 4.4], "O63": [10.67, 9.34, 4.55], "O67": [8.22, 9.56, 2.45], "O84": [6.61, 6.64, 1.39], "O92": [3.14, 0.82, 5.86], "O93": [1.71, 11.33, 1.36], "O95": [0.31, 1.19, 5.22], "O97": [1.04, 10.56, 6.89], "O99": [10.19, 1.06, 0.31], "O101": [10.87, 9.28, 1.98], "O103": [8.17, 5.24, 3.01], "Cr108": [8.81, 11.04, 1.65]}}, {"charge": "−1", "unpaired_electrons": 3, "carriers": "on or beside the defect", "lowest_of_the_charges_tried_at_fermi_levels": "above 1.79 eV and below 3.95 eV", "formation_energy_in_r2scan_ev": 7.12, "correction_included_in_hse06_ev": 0.23, "bonds_of_the_added_Cr": "O at 1.95, O at 1.96, O at 1.97, O at 2.06, O at 2.12, O at 2.12 Å", "atoms_with_most_spin": [{"atom": "Cr108", "spin": 2.84}], "unpaired_electrons_tried_in_either_method": [1, 3], "starts": {"HSE06": 1, "r²SCAN": 17}, "largest_force_ev_per_angstrom": 0.019, "relaxed_positions_of_atoms_that_moved_over_0.15_angstrom": {"Hf2": [5.88, 1.2, 1.15], "Hf9": [0.75, 10.97, 4.17], "Hf10": [2.26, 4.03, 8.31], "Hf16": [5.86, 1.96, 8.88], "Hf25": [4.37, 10.0, 9.83], "Hf32": [6.61, 10.32, 3.05], "Hf34": [8.55, 3.47, 8.02], "O37": [9.92, 0.28, 3.46], "O38": [2.59, 10.67, 8.86], "O39": [5.82, 8.56, 10.19], "O40": [3.33, 8.7, 10.96], "O42": [6.62, 3.8, 8.42], "O47": [9.35, 4.16, 1.03], "O50": [7.35, 10.34, 8.66], "O51": [4.9, 0.7, 10.23], "O52": [7.19, 1.52, 10.6], "O58": [5.41, 10.29, 1.15], "O71": [0.55, 4.99, 7.41], "O75": [7.65, 0.45, 2.02], "O77": [4.17, 3.35, 8.94], "O78": [9.48, 4.52, 9.48], "O83": [7.73, 1.53, 8.17], "O86": [7.19, 10.98, 4.92], "O88": [9.44, 2.53, 6.49], "O94": [5.34, 0.75, 3.23], "O98": [5.08, 5.47, 7.06], "O99": [10.13, 0.8, 0.33], "O102": [6.33, 4.75, -0.1], "Cr108": [9.29, 10.67, 1.62]}}, {"charge": "−2", "unpaired_electrons": 4, "carriers": "on or beside the defect", "lowest_of_the_charges_tried_at_fermi_levels": "above 3.95 eV", "formation_energy_in_r2scan_ev": 10.59, "correction_included_in_hse06_ev": 0.54, "bonds_of_the_added_Cr": "O at 1.91, O at 1.98, O at 1.98, O at 2.00 Å", "atoms_with_most_spin": [{"atom": "Cr108", "spin": 3.69}], "other_minima": [{"uncorrected_energy_over_this_in_hse06_ev": 0.22, "unpaired_electrons": 4}], "unpaired_electrons_tried_in_either_method": [0, 2, 4], "starts": {"HSE06": 2, "r²SCAN": 15}, "largest_force_ev_per_angstrom": 0.018, "relaxed_positions_of_atoms_that_moved_over_0.15_angstrom": {"Hf1": [6.76, 6.83, 3.53], "Hf20": [6.94, 6.38, 6.61], "Hf32": [6.61, 10.18, 3.18], "O39": [5.83, 8.6, 10.17], "O52": [7.74, 0.86, 11.39], "O58": [5.77, 10.26, 1.24], "O59": [8.93, 9.63, -0.51], "O61": [8.13, 7.17, 4.93], "O67": [8.0, 8.75, 2.93], "O68": [4.76, 10.11, 5.31], "O81": [9.35, 8.19, 8.01], "O83": [7.57, 1.76, 8.96], "O90": [5.52, 8.49, 3.12], "O99": [10.36, 1.03, 0.19], "O101": [10.85, 9.07, 2.1], "Cr108": [9.15, 11.86, 1.61]}}]}